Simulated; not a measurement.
{"material": "amorphous La₀.₇Al₀.₃O₁.₅ on 4H-SiC", "family": "amorphous insulators on GaN and silicon carbide", "design": {"channel": "4H-SiC", "host": "La", "guest": "Al", "share": 0.3, "nitrogen": 0}, "what": "one periodic stack of amorphous La₀.₇Al₀.₃O₁.₅ and 4H-SiC(0001), with two interfaces", "formula": "Al11La25C120H24O66Si120", "method": "Quenched from the melt with the learned potential PET-MAD, and partly relaxed in r²SCAN with the channel's inner planes held. The barriers use this stack's line-up, HSE06 edges for the channel, and dielectric-dependent PBE0 edges for the vibrating glass. The channel is two mirrored halves, whose backs are capped with hydrogen and face each other across a gap.", "check_against_measurements": {"summary": "Barriers for holes were compared with 18 photoemission values from three groups, mostly of simple oxides on GaN. A change of insulator within one group's values was 0.63 eV off, against 1.03 eV for predicting no change, but among the metal oxides alone it was hardly better than predicting no change. Barriers for electrons failed the same check (1.6 eV off, no better than no change), and oxynitrides, the interface's own dipole and the other properties are unchecked.", "properties": {"barrier for holes": {"bar": "missed, with an error in a change of 0.63 eV, where 0.5 was allowed and predicting no change gives 1.03", "least_change_taken_as_resolved": "0.65 eV"}}, "failed": {"barrier for electrons": "an error in a change of 1.63 eV, against a bar of 0.50 and 1.60 for predicting no change"}}, "known_limit": "Against 12 measured cases on GaN and SiC, ten of this method's conduction edges were within about 0.8 eV, as often high as low. MgO's was about 3 eV too low, and that of an oxide of Al and Ti 1.5 eV too high. So a change in the barrier for electrons between insulators was no better than predicting none.", "caveats": ["By our own rule, a cell is partly crystallised if its cations' strongest Bragg peak is over half a perfect crystal's. Glassy ones have 0.15 to 0.4 of it, and some lie between.", "The hybrid's gaps of these glasses can miss those of real films by about 2 eV either way. Silica's is 9.9 eV against a measured 8.9 (Afanas'ev and Stesmans, 2000), and MgO's barriers on GaN are 2.3 eV for holes and 0.1 for electrons, against a measured 1.2 and 2.8 (Supardan and colleagues, 2019)."], "quench_ps": 13.8, "partly_crystallised": false, "strongest_bragg_peak_of_the_cations": 0.207, "barriers_ev": {"electrons": 0.515, "holes": 1.854}, "r2scan_gap_at_one_k_point_ev": 1.273, "largest_force_left_ev_angstrom": 0.431, "structure_from_learned_potential": {"lattice_angstrom": [[9.228, 5.328, 0.0], [-9.228, 5.328, 0.0], [0.0, 0.0, 45.449]], "sites_fractional": [["Si", 0.0002, 0.4986, 0.6033], ["Si", 0.1596, 0.8288, 0.6029], ["Si", 0.0039, 0.007, 0.6026], ["Si", 0.1666, 0.334, 0.6035], ["Si", 0.3349, 0.6724, 0.6016], ["Si", 0.334, 0.1692, 0.6044], ["Si", 0.498, 0.5041, 0.6042], ["Si", 0.6682, 0.8338, 0.6025], ["Si", 0.5057, 0.0019, 0.603], ["Si", 0.6674, 0.3342, 0.6034], ["Si", 0.8351, 0.6693, 0.6037], ["Si", 0.8329, 0.1655, 0.6032], ["C", 0.1644, 0.6662, 0.5888], ["C", 0.3332, 0.9994, 0.5916], ["C", 0.1703, 0.1701, 0.5891], ["C", 0.3321, 0.5019, 0.5895], ["C", 0.5038, 0.8366, 0.5884], ["C", 0.4998, 0.3354, 0.5904], ["C", 0.6676, 0.6669, 0.5899], ["C", 0.8347, 0.0005, 0.5891], ["C", 0.6679, 0.1687, 0.589], ["C", 0.8346, 0.5019, 0.5899], ["C", 0.9988, 0.8366, 0.5891], ["C", 1.0, 0.3331, 0.5898], ["Si", 0.1658, 0.6662, 0.5474], ["Si", 0.3333, 0.0, 0.5483], ["Si", 0.1676, 0.1675, 0.5475], ["Si", 0.333, 0.4999, 0.5478], ["Si", 0.501, 0.8341, 0.5472], ["Si", 0.4996, 0.3336, 0.5482], ["Si", 0.6669, 0.6665, 0.5478], ["Si", 0.8335, 0.0, 0.5475], ["Si", 0.6669, 0.167, 0.5476], ["Si", 0.8335, 0.5004, 0.5479], ["Si", 0.9994, 0.8337, 0.5475], ["Si", 0.0, 0.3335, 0.5478], ["C", 0.1667, 0.5, 0.5338], ["C", 0.3333, 0.8333, 0.5338], ["C", 0.1667, 1.0, 0.5338], ["C", 0.3333, 0.3333, 0.5338], ["C", 0.5, 0.6667, 0.5338], ["C", 0.5, 0.1667, 0.5338], ["C", 0.6667, 0.5, 0.5338], ["C", 0.8333, 0.8333, 0.5338], ["C", 0.6667, 1.0, 0.5338], ["C", 0.8333, 0.3333, 0.5338], ["C", 0.0, 0.6667, 0.5338], ["C", 0.0, 0.1667, 0.5338], ["Si", 0.1667, 0.5, 0.4922], ["Si", 0.3333, 0.8333, 0.4922], ["Si", 0.1667, 1.0, 0.4922], ["Si", 0.3333, 0.3333, 0.4922], ["Si", 0.5, 0.6667, 0.4922], ["Si", 0.5, 0.1667, 0.4922], ["Si", 0.6667, 0.5, 0.4922], ["Si", 0.8333, 0.8333, 0.4922], ["Si", 0.6667, 1.0, 0.4922], ["Si", 0.8333, 0.3333, 0.4922], ["Si", 0.0, 0.6667, 0.4922], ["Si", 0.0, 0.1667, 0.4922], ["C", 0.1667, 0.6667, 0.4783], ["C", 0.3333, 0.0, 0.4783], ["C", 0.1667, 0.1667, 0.4783], ["C", 0.3333, 0.5, 0.4783], ["C", 0.5, 0.8333, 0.4783], ["C", 0.5, 0.3333, 0.4783], ["C", 0.6667, 0.6667, 0.4783], ["C", 0.8333, 0.0, 0.4783], ["C", 0.6667, 0.1667, 0.4783], ["C", 0.8333, 0.5, 0.4783], ["C", 0.0, 0.8333, 0.4783], ["C", 0.0, 0.3333, 0.4783], ["Si", 0.1667, 0.6667, 0.4368], ["Si", 0.3333, 0.0, 0.4368], ["Si", 0.1667, 0.1667, 0.4368], ["Si", 0.3333, 0.5, 0.4368], ["Si", 0.5, 0.8333, 0.4368], ["Si", 0.5, 0.3333, 0.4368], ["Si", 0.6667, 0.6667, 0.4368], ["Si", 0.8333, 0.0, 0.4368], ["Si", 0.6667, 0.1667, 0.4368], ["Si", 0.8333, 0.5, 0.4368], ["Si", 0.0, 0.8333, 0.4368], ["Si", 0.0, 0.3333, 0.4368], ["C", 1.0, 0.5, 0.423], ["C", 0.1667, 0.8333, 0.423], ["C", 0.0, 0.0, 0.423], ["C", 0.1667, 0.3333, 0.423], ["C", 0.3333, 0.6667, 0.423], ["C", 0.3333, 0.1667, 0.423], ["C", 0.5, 0.5, 0.423], ["C", 0.6667, 0.8333, 0.423], ["C", 0.5, 1.0, 0.423], ["C", 0.6667, 0.3333, 0.423], ["C", 0.8333, 0.6667, 0.423], ["C", 0.8333, 0.1667, 0.423], ["Si", 1.0, 0.5, 0.3814], ["Si", 0.1667, 0.8333, 0.3814], ["Si", 0.0, 0.0, 0.3814], ["Si", 0.1667, 0.3333, 0.3814], ["Si", 0.3333, 0.6667, 0.3814], ["Si", 0.3333, 0.1667, 0.3814], ["Si", 0.5, 0.5, 0.3814], ["Si", 0.6667, 0.8333, 0.3814], ["Si", 0.5, 1.0, 0.3814], ["Si", 0.6667, 0.3333, 0.3814], ["Si", 0.8333, 0.6667, 0.3814], ["Si", 0.8333, 0.1667, 0.3814], ["C", 0.1667, 0.6667, 0.3675], ["C", 0.3333, 0.0, 0.3675], ["C", 0.1667, 0.1667, 0.3675], ["C", 0.3333, 0.5, 0.3675], ["C", 0.5, 0.8333, 0.3675], ["C", 0.5, 0.3333, 0.3675], ["C", 0.6667, 0.6667, 0.3675], ["C", 0.8333, 0.0, 0.3675], ["C", 0.6667, 0.1667, 0.3675], ["C", 0.8333, 0.5, 0.3675], ["C", 0.0, 0.8333, 0.3675], ["C", 0.0, 0.3333, 0.3675], ["H", 0.1667, 0.6667, 0.3439], ["H", 0.3333, 0.0, 0.3439], ["H", 0.1667, 0.1667, 0.3439], ["H", 0.3333, 0.5, 0.3439], ["H", 0.5, 0.8333, 0.3439], ["H", 0.5, 0.3333, 0.3439], ["H", 0.6667, 0.6667, 0.3439], ["H", 0.8333, 0.0, 0.3439], ["H", 0.6667, 0.1667, 0.3439], ["H", 0.8333, 0.5, 0.3439], ["H", 0.0, 0.8333, 0.3439], ["H", 0.0, 0.3333, 0.3439], ["Si", 0.0014, 0.5097, 0.0005], ["Si", 0.1697, 0.8391, 0.0025], ["Si", 0.005, 0.0051, 0.9981], ["Si", 0.167, 0.3391, 1.0], ["Si", 0.3322, 0.6716, 0.001], ["Si", 0.3369, 0.1709, 0.0001], ["Si", 0.4987, 0.505, 0.0006], ["Si", 0.6682, 0.8371, 0.0017], ["Si", 0.5016, 0.0025, 0.9998], ["Si", 0.6689, 0.3414, 0.9982], ["Si", 0.8392, 0.6735, 0.0005], ["Si", 0.8354, 0.1741, 0.9979], ["C", 0.1685, 0.6719, 0.015], ["C", 0.337, 0.0053, 0.0145], ["C", 0.1688, 0.1713, 0.0133], ["C", 0.3333, 0.5046, 0.0145], ["C", 0.5009, 0.8365, 0.0147], ["C", 0.5021, 0.3393, 0.0135], ["C", 0.6688, 0.6695, 0.0142], ["C", 0.8369, 0.006, 0.0126], ["C", 0.6684, 0.1726, 0.0127], ["C", 0.8335, 0.5046, 0.0141], ["C", 0.0025, 0.8399, 0.0145], ["C", 0.0002, 0.3392, 0.0135], ["Si", 0.167, 0.6675, 0.056], ["Si", 0.3337, 0.0005, 0.0557], ["Si", 0.1667, 0.1672, 0.0549], ["Si", 0.3332, 0.5005, 0.0556], ["Si", 0.5001, 0.834, 0.0557], ["Si", 0.5005, 0.3344, 0.0551], ["Si", 0.667, 0.6667, 0.0556], ["Si", 0.8345, 0.0016, 0.0547], ["Si", 0.6673, 0.1681, 0.0546], ["Si", 0.8328, 0.5001, 0.0553], ["Si", 0.0008, 0.8347, 0.0557], ["Si", 0.9995, 0.334, 0.055], ["C", 0.1667, 0.5, 0.0691], ["C", 0.3333, 0.8333, 0.0691], ["C", 0.1667, 1.0, 0.0691], ["C", 0.3333, 0.3333, 0.0691], ["C", 0.5, 0.6667, 0.0691], ["C", 0.5, 0.1667, 0.0691], ["C", 0.6667, 0.5, 0.0691], ["C", 0.8333, 0.8333, 0.0691], ["C", 0.6667, 1.0, 0.0691], ["C", 0.8333, 0.3333, 0.0691], ["C", 0.0, 0.6667, 0.0691], ["C", 0.0, 0.1667, 0.0691], ["Si", 0.1667, 0.5, 0.1108], ["Si", 0.3333, 0.8333, 0.1108], ["Si", 0.1667, 1.0, 0.1108], ["Si", 0.3333, 0.3333, 0.1108], ["Si", 0.5, 0.6667, 0.1108], ["Si", 0.5, 0.1667, 0.1108], ["Si", 0.6667, 0.5, 0.1108], ["Si", 0.8333, 0.8333, 0.1108], ["Si", 0.6667, 1.0, 0.1108], ["Si", 0.8333, 0.3333, 0.1108], ["Si", 0.0, 0.6667, 0.1108], ["Si", 0.0, 0.1667, 0.1108], ["C", 0.1667, 0.6667, 0.1247], ["C", 0.3333, 0.0, 0.1247], ["C", 0.1667, 0.1667, 0.1247], ["C", 0.3333, 0.5, 0.1247], ["C", 0.5, 0.8333, 0.1247], ["C", 0.5, 0.3333, 0.1247], ["C", 0.6667, 0.6667, 0.1247], ["C", 0.8333, 0.0, 0.1247], ["C", 0.6667, 0.1667, 0.1247], ["C", 0.8333, 0.5, 0.1247], ["C", 0.0, 0.8333, 0.1247], ["C", 0.0, 0.3333, 0.1247], ["Si", 0.1667, 0.6667, 0.1662], ["Si", 0.3333, 0.0, 0.1662], ["Si", 0.1667, 0.1667, 0.1662], ["Si", 0.3333, 0.5, 0.1662], ["Si", 0.5, 0.8333, 0.1662], ["Si", 0.5, 0.3333, 0.1662], ["Si", 0.6667, 0.6667, 0.1662], ["Si", 0.8333, 0.0, 0.1662], ["Si", 0.6667, 0.1667, 0.1662], ["Si", 0.8333, 0.5, 0.1662], ["Si", 0.0, 0.8333, 0.1662], ["Si", 0.0, 0.3333, 0.1662], ["C", 1.0, 0.5, 0.1799], ["C", 0.1667, 0.8333, 0.1799], ["C", 0.0, 0.0, 0.1799], ["C", 0.1667, 0.3333, 0.1799], ["C", 0.3333, 0.6667, 0.1799], ["C", 0.3333, 0.1667, 0.1799], ["C", 0.5, 0.5, 0.1799], ["C", 0.6667, 0.8333, 0.1799], ["C", 0.5, 1.0, 0.1799], ["C", 0.6667, 0.3333, 0.1799], ["C", 0.8333, 0.6667, 0.1799], ["C", 0.8333, 0.1667, 0.1799], ["Si", 1.0, 0.5, 0.2216], ["Si", 0.1667, 0.8333, 0.2216], ["Si", 0.0, 0.0, 0.2216], ["Si", 0.1667, 0.3333, 0.2216], ["Si", 0.3333, 0.6667, 0.2216], ["Si", 0.3333, 0.1667, 0.2216], ["Si", 0.5, 0.5, 0.2216], ["Si", 0.6667, 0.8333, 0.2216], ["Si", 0.5, 1.0, 0.2216], ["Si", 0.6667, 0.3333, 0.2216], ["Si", 0.8333, 0.6667, 0.2216], ["Si", 0.8333, 0.1667, 0.2216], ["C", 0.1667, 0.6667, 0.2355], ["C", 0.3333, 0.0, 0.2355], ["C", 0.1667, 0.1667, 0.2355], ["C", 0.3333, 0.5, 0.2355], ["C", 0.5, 0.8333, 0.2355], ["C", 0.5, 0.3333, 0.2355], ["C", 0.6667, 0.6667, 0.2355], ["C", 0.8333, 0.0, 0.2355], ["C", 0.6667, 0.1667, 0.2355], ["C", 0.8333, 0.5, 0.2355], ["C", 0.0, 0.8333, 0.2355], ["C", 0.0, 0.3333, 0.2355], ["H", 0.1667, 0.6667, 0.259], ["H", 0.3333, 0.0, 0.259], ["H", 0.1667, 0.1667, 0.259], ["H", 0.3333, 0.5, 0.259], ["H", 0.5, 0.8333, 0.259], ["H", 0.5, 0.3333, 0.259], ["H", 0.6667, 0.6667, 0.259], ["H", 0.8333, 0.0, 0.259], ["H", 0.6667, 0.1667, 0.259], ["H", 0.8333, 0.5, 0.259], ["H", 0.0, 0.8333, 0.259], ["H", 0.0, 0.3333, 0.259], ["Al", 0.6256, 0.5036, 0.7501], ["O", 0.8495, 0.6773, 0.6405], ["O", 0.9116, 0.0533, 0.8439], ["La", 0.0405, 0.475, 0.8119], ["O", 0.0967, 0.6703, 0.8979], ["O", 0.252, 0.2269, 0.8443], ["La", 0.1074, 0.2964, 0.8647], ["La", 0.2585, 0.5484, 0.6746], ["O", 0.9807, 0.8378, 0.7322], ["Al", 0.1813, 0.1851, 0.6608], ["O", 0.6674, 0.3541, 0.9624], ["O", 0.28, 0.0367, 0.9094], ["O", 0.4922, 0.5219, 0.9641], ["O", 0.5816, 0.2422, 0.8546], ["O", 0.508, 0.3431, 0.7298], ["O", 0.8373, 0.5289, 0.6877], ["O", 0.7316, 0.9764, 0.6903], ["O", 0.0308, 0.1873, 0.9101], ["O", 0.9669, 0.4077, 0.8643], ["O", 0.4679, 0.7848, 0.7803], ["La", 0.481, 0.6239, 0.8134], ["O", 0.8269, 0.1555, 0.6387], ["O", 0.6678, 0.332, 0.6394], ["O", 0.3351, 0.6731, 0.9649], ["O", 0.1414, 0.1227, 0.7519], ["Al", 0.4913, 0.1641, 0.7295], ["La", 0.8036, 0.2775, 0.676], ["La", 0.3222, 0.0626, 0.8573], ["O", 0.2682, 0.5534, 0.8395], ["La", 0.5422, 0.1536, 0.9283], ["O", 0.3092, 0.0102, 0.729], ["La", 0.2728, 0.2676, 0.9283], ["O", 0.4969, 0.9964, 0.9645], ["O", 0.1637, 0.3234, 0.6398], ["Al", 0.9559, 0.5631, 0.8727], ["O", 0.6075, 0.8007, 0.8509], ["Al", 0.6136, 0.4065, 0.8703], ["O", 0.7853, 0.5035, 0.8888], ["Al", 0.007, 0.7523, 0.8077], ["O", 0.545, 0.7056, 0.9142], ["O", 0.3452, 0.5872, 0.7238], ["Al", 0.1407, 0.0055, 0.7258], ["O", 0.3417, 0.6928, 0.6367], ["Al", 0.4881, 0.6814, 0.95], ["O", 0.5196, 0.0007, 0.6395], ["La", 0.6866, 0.0722, 0.8484], ["La", 0.9802, 0.5921, 0.731], ["O", 0.8556, 0.6872, 0.965], ["O", 0.8405, 0.1805, 0.962], ["O", 0.5543, 0.1715, 0.6937], ["O", 0.0194, 0.0288, 0.6389], ["Al", 0.8428, 0.823, 0.7565], ["La", 0.6933, 0.5769, 0.9284], ["La", 0.6037, 0.3283, 0.8035], ["La", 0.8229, 0.8041, 0.8541], ["O", 0.4253, 0.9255, 0.8396], ["O", 0.7974, 0.2659, 0.8068], ["Al", 0.9831, 0.6373, 0.6597], ["La", 0.1109, 0.1083, 0.8027], ["O", 0.0107, 0.5358, 0.9655], ["O", 0.3468, 0.1697, 0.9647], ["O", 0.119, 0.0348, 0.6885], ["O", 0.0935, 0.3232, 0.7856], ["O", 0.6703, 0.8355, 0.6391], ["O", 0.5058, 0.3596, 0.903], ["O", 0.653, 0.8223, 0.9658], ["La", 0.8331, 0.1898, 0.7602], ["O", 0.9985, 0.4985, 0.6403], ["O", 0.012, 0.0002, 0.9622], ["O", 0.9434, 0.3569, 0.7226], ["O", 0.3263, 0.1704, 0.6417], ["O", 0.8771, 0.7915, 0.7931], ["O", 0.1317, 0.8066, 0.6387], ["La", 0.5432, 0.3902, 0.6737], ["O", 0.3739, 0.1344, 0.8014], ["La", 0.2801, 0.3682, 0.7417], ["O", 0.6885, 0.6807, 0.7371], ["La", 0.3694, 0.7017, 0.8808], ["O", 0.8809, 0.8161, 0.9052], ["O", 0.7682, 0.4831, 0.7632], ["La", 0.0312, 0.4078, 0.9297], ["O", 0.6691, 0.0654, 0.8992], ["O", 0.4962, 0.4714, 0.778], ["O", 0.1686, 0.3472, 0.9644], ["Al", 0.5952, 0.9159, 0.6618], ["La", 0.8662, 0.8705, 0.6745], ["O", 0.4473, 0.8255, 0.6867], ["La", 0.3563, 0.9188, 0.7881], ["O", 0.614, 0.5205, 0.8422], ["La", 0.0865, 0.8421, 0.9328], ["O", 0.5761, 0.1185, 0.7574], ["O", 0.4934, 0.5122, 0.64], ["O", 0.1241, 0.6922, 0.6884], ["O", 0.1167, 0.913, 0.8269], ["O", 0.9441, 0.6289, 0.8374], ["La", 0.3155, 0.9395, 0.6735], ["O", 0.283, 0.3245, 0.6893], ["La", 0.8136, 0.9919, 0.9269], ["La", 0.5505, 0.813, 0.7318], ["O", 0.1014, 0.6974, 0.7842], ["O", 0.2459, 0.474, 0.9033], ["O", 0.7989, 0.9602, 0.7577]]}, "structure_after_r2scan": {"lattice_angstrom": [[9.228, 5.328, 0.0], [-9.228, 5.328, 0.0], [0.0, 0.0, 45.449]], "sites_fractional": [["Si", 0.9985, 0.4948, 0.603], ["Si", 0.1569, 0.8238, 0.6023], ["Si", 0.0017, 0.0031, 0.6019], ["Si", 0.1653, 0.3311, 0.6026], ["Si", 0.3356, 0.6682, 0.602], ["Si", 0.331, 0.1654, 0.604], ["Si", 0.4975, 0.5003, 0.6035], ["Si", 0.6658, 0.8299, 0.6012], ["Si", 0.5034, 0.9973, 0.603], ["Si", 0.6647, 0.3303, 0.6029], ["Si", 0.8326, 0.6662, 0.6032], ["Si", 0.8342, 0.1635, 0.6026], ["C", 0.165, 0.6626, 0.5889], ["C", 0.3314, 0.9961, 0.5916], ["C", 0.1682, 0.1668, 0.5885], ["C", 0.3316, 0.4989, 0.5891], ["C", 0.5014, 0.8332, 0.5879], ["C", 0.4976, 0.3314, 0.5899], ["C", 0.6663, 0.6637, 0.5891], ["C", 0.833, 0.9973, 0.5886], ["C", 0.6666, 0.165, 0.5891], ["C", 0.833, 0.499, 0.5897], ["C", 0.9971, 0.8333, 0.5887], ["C", 0.9996, 0.3312, 0.5889], ["Si", 0.166, 0.6654, 0.5476], ["Si", 0.3331, 0.9994, 0.5483], ["Si", 0.1673, 0.1669, 0.5474], ["Si", 0.3328, 0.4996, 0.5477], ["Si", 0.5004, 0.8336, 0.547], ["Si", 0.4991, 0.3329, 0.548], ["Si", 0.6667, 0.6659, 0.5476], ["Si", 0.8332, 0.9995, 0.5473], ["Si", 0.6666, 0.1662, 0.5477], ["Si", 0.8333, 0.5, 0.5479], ["Si", 0.9991, 0.8333, 0.5474], ["Si", 0.0, 0.3333, 0.5476], ["C", 0.1667, 0.5, 0.5338], ["C", 0.3333, 0.8333, 0.5338], ["C", 0.1667, 1.0, 0.5338], ["C", 0.3333, 0.3333, 0.5338], ["C", 0.5, 0.6667, 0.5338], ["C", 0.5, 0.1667, 0.5338], ["C", 0.6667, 0.5, 0.5338], ["C", 0.8333, 0.8333, 0.5338], ["C", 0.6667, 1.0, 0.5338], ["C", 0.8333, 0.3333, 0.5338], ["C", 0.0, 0.6667, 0.5338], ["C", 0.0, 0.1667, 0.5338], ["Si", 0.1667, 0.5, 0.4922], ["Si", 0.3333, 0.8333, 0.4922], ["Si", 0.1667, 1.0, 0.4922], ["Si", 0.3333, 0.3333, 0.4922], ["Si", 0.5, 0.6667, 0.4922], ["Si", 0.5, 0.1667, 0.4922], ["Si", 0.6667, 0.5, 0.4922], ["Si", 0.8333, 0.8333, 0.4922], ["Si", 0.6667, 1.0, 0.4922], ["Si", 0.8333, 0.3333, 0.4922], ["Si", 0.0, 0.6667, 0.4922], ["Si", 0.0, 0.1667, 0.4922], ["C", 0.1667, 0.6667, 0.4783], ["C", 0.3333, 0.0, 0.4783], ["C", 0.1667, 0.1667, 0.4783], ["C", 0.3333, 0.5, 0.4783], ["C", 0.5, 0.8333, 0.4783], ["C", 0.5, 0.3333, 0.4783], ["C", 0.6667, 0.6667, 0.4783], ["C", 0.8333, 0.0, 0.4783], ["C", 0.6667, 0.1667, 0.4783], ["C", 0.8333, 0.5, 0.4783], ["C", 0.0, 0.8333, 0.4783], ["C", 0.0, 0.3333, 0.4783], ["Si", 0.1667, 0.6667, 0.4368], ["Si", 0.3333, 0.0, 0.4368], ["Si", 0.1667, 0.1667, 0.4368], ["Si", 0.3333, 0.5, 0.4368], ["Si", 0.5, 0.8333, 0.4368], ["Si", 0.5, 0.3333, 0.4368], ["Si", 0.6667, 0.6667, 0.4368], ["Si", 0.8333, 0.0, 0.4368], ["Si", 0.6667, 0.1667, 0.4368], ["Si", 0.8333, 0.5, 0.4368], ["Si", 0.0, 0.8333, 0.4368], ["Si", 0.0, 0.3333, 0.4368], ["C", 1.0, 0.5, 0.423], ["C", 0.1667, 0.8333, 0.423], ["C", 0.0, 0.0, 0.423], ["C", 0.1667, 0.3333, 0.423], ["C", 0.3333, 0.6667, 0.423], ["C", 0.3333, 0.1667, 0.423], ["C", 0.5, 0.5, 0.423], ["C", 0.6667, 0.8333, 0.423], ["C", 0.5, 1.0, 0.423], ["C", 0.6667, 0.3333, 0.423], ["C", 0.8333, 0.6667, 0.423], ["C", 0.8333, 0.1667, 0.423], ["Si", 1.0, 0.5, 0.3814], ["Si", 0.1667, 0.8333, 0.3814], ["Si", 0.0, 0.0, 0.3814], ["Si", 0.1667, 0.3333, 0.3814], ["Si", 0.3333, 0.6667, 0.3814], ["Si", 0.3333, 0.1667, 0.3814], ["Si", 0.5, 0.5, 0.3814], ["Si", 0.6667, 0.8333, 0.3814], ["Si", 0.5, 1.0, 0.3814], ["Si", 0.6667, 0.3333, 0.3814], ["Si", 0.8333, 0.6667, 0.3814], ["Si", 0.8333, 0.1667, 0.3814], ["C", 0.1667, 0.6667, 0.3675], ["C", 0.3333, 0.0, 0.3675], ["C", 0.1667, 0.1667, 0.3675], ["C", 0.3333, 0.5, 0.3675], ["C", 0.5, 0.8333, 0.3675], ["C", 0.5, 0.3333, 0.3675], ["C", 0.6667, 0.6667, 0.3675], ["C", 0.8333, 0.0, 0.3675], ["C", 0.6667, 0.1667, 0.3675], ["C", 0.8333, 0.5, 0.3675], ["C", 0.0, 0.8333, 0.3675], ["C", 0.0, 0.3333, 0.3675], ["H", 0.1667, 0.6667, 0.3439], ["H", 0.3333, 0.0, 0.3439], ["H", 0.1667, 0.1667, 0.3439], ["H", 0.3333, 0.5, 0.3439], ["H", 0.5, 0.8333, 0.3439], ["H", 0.5, 0.3333, 0.3439], ["H", 0.6667, 0.6667, 0.3439], ["H", 0.8333, 0.0, 0.3439], ["H", 0.6667, 0.1667, 0.3439], ["H", 0.8333, 0.5, 0.3439], ["H", 0.0, 0.8333, 0.3439], ["H", 0.0, 0.3333, 0.3439], ["Si", 0.9991, 0.5055, 0.9997], ["Si", 0.1692, 0.836, 0.0091], ["Si", 0.0043, 0.0036, 0.9976], ["Si", 0.1648, 0.3366, 0.9997], ["Si", 0.3337, 0.6689, 0.0006], ["Si", 0.336, 0.169, 0.9995], ["Si", 0.4972, 0.5012, 0.001], ["Si", 0.6665, 0.833, 0.0017], ["Si", 0.5019, 0.9985, 0.9991], ["Si", 0.6668, 0.3359, 0.9973], ["Si", 0.8359, 0.6681, 0.0005], ["Si", 0.8341, 0.1698, 0.9979], ["C", 0.168, 0.6683, 0.0146], ["C", 0.3366, 0.0027, 0.0142], ["C", 0.1682, 0.1691, 0.0129], ["C", 0.3317, 0.5017, 0.0144], ["C", 0.5002, 0.8341, 0.0147], ["C", 0.5012, 0.3357, 0.0132], ["C", 0.6679, 0.6666, 0.0144], ["C", 0.8359, 0.0021, 0.0125], ["C", 0.6666, 0.1686, 0.0124], ["C", 0.832, 0.5005, 0.0137], ["C", 0.0016, 0.8367, 0.0141], ["C", 0.9987, 0.3367, 0.0134], ["Si", 0.1669, 0.6659, 0.0565], ["Si", 0.3346, 0.001, 0.0563], ["Si", 0.1666, 0.1674, 0.0546], ["Si", 0.3331, 0.5, 0.0555], ["Si", 0.5004, 0.8336, 0.0556], ["Si", 0.5004, 0.3341, 0.0549], ["Si", 0.6665, 0.6657, 0.0555], ["Si", 0.8343, 0.0013, 0.0546], ["Si", 0.6672, 0.1673, 0.0543], ["Si", 0.8319, 0.4986, 0.055], ["Si", 0.9996, 0.834, 0.0563], ["Si", 0.9988, 0.3333, 0.0548], ["C", 0.1667, 0.5, 0.0691], ["C", 0.3333, 0.8333, 0.0691], ["C", 0.1667, 1.0, 0.0691], ["C", 0.3333, 0.3333, 0.0691], ["C", 0.5, 0.6667, 0.0691], ["C", 0.5, 0.1667, 0.0691], ["C", 0.6667, 0.5, 0.0691], ["C", 0.8333, 0.8333, 0.0691], ["C", 0.6667, 1.0, 0.0691], ["C", 0.8333, 0.3333, 0.0691], ["C", 0.0, 0.6667, 0.0691], ["C", 0.0, 0.1667, 0.0691], ["Si", 0.1667, 0.5, 0.1108], ["Si", 0.3333, 0.8333, 0.1108], ["Si", 0.1667, 1.0, 0.1108], ["Si", 0.3333, 0.3333, 0.1108], ["Si", 0.5, 0.6667, 0.1108], ["Si", 0.5, 0.1667, 0.1108], ["Si", 0.6667, 0.5, 0.1108], ["Si", 0.8333, 0.8333, 0.1108], ["Si", 0.6667, 1.0, 0.1108], ["Si", 0.8333, 0.3333, 0.1108], ["Si", 0.0, 0.6667, 0.1108], ["Si", 0.0, 0.1667, 0.1108], ["C", 0.1667, 0.6667, 0.1247], ["C", 0.3333, 0.0, 0.1247], ["C", 0.1667, 0.1667, 0.1247], ["C", 0.3333, 0.5, 0.1247], ["C", 0.5, 0.8333, 0.1247], ["C", 0.5, 0.3333, 0.1247], ["C", 0.6667, 0.6667, 0.1247], ["C", 0.8333, 0.0, 0.1247], ["C", 0.6667, 0.1667, 0.1247], ["C", 0.8333, 0.5, 0.1247], ["C", 0.0, 0.8333, 0.1247], ["C", 0.0, 0.3333, 0.1247], ["Si", 0.1667, 0.6667, 0.1662], ["Si", 0.3333, 0.0, 0.1662], ["Si", 0.1667, 0.1667, 0.1662], ["Si", 0.3333, 0.5, 0.1662], ["Si", 0.5, 0.8333, 0.1662], ["Si", 0.5, 0.3333, 0.1662], ["Si", 0.6667, 0.6667, 0.1662], ["Si", 0.8333, 0.0, 0.1662], ["Si", 0.6667, 0.1667, 0.1662], ["Si", 0.8333, 0.5, 0.1662], ["Si", 0.0, 0.8333, 0.1662], ["Si", 0.0, 0.3333, 0.1662], ["C", 1.0, 0.5, 0.1799], ["C", 0.1667, 0.8333, 0.1799], ["C", 0.0, 0.0, 0.1799], ["C", 0.1667, 0.3333, 0.1799], ["C", 0.3333, 0.6667, 0.1799], ["C", 0.3333, 0.1667, 0.1799], ["C", 0.5, 0.5, 0.1799], ["C", 0.6667, 0.8333, 0.1799], ["C", 0.5, 1.0, 0.1799], ["C", 0.6667, 0.3333, 0.1799], ["C", 0.8333, 0.6667, 0.1799], ["C", 0.8333, 0.1667, 0.1799], ["Si", 1.0, 0.5, 0.2216], ["Si", 0.1667, 0.8333, 0.2216], ["Si", 0.0, 0.0, 0.2216], ["Si", 0.1667, 0.3333, 0.2216], ["Si", 0.3333, 0.6667, 0.2216], ["Si", 0.3333, 0.1667, 0.2216], ["Si", 0.5, 0.5, 0.2216], ["Si", 0.6667, 0.8333, 0.2216], ["Si", 0.5, 1.0, 0.2216], ["Si", 0.6667, 0.3333, 0.2216], ["Si", 0.8333, 0.6667, 0.2216], ["Si", 0.8333, 0.1667, 0.2216], ["C", 0.1667, 0.6667, 0.2355], ["C", 0.3333, 0.0, 0.2355], ["C", 0.1667, 0.1667, 0.2355], ["C", 0.3333, 0.5, 0.2355], ["C", 0.5, 0.8333, 0.2355], ["C", 0.5, 0.3333, 0.2355], ["C", 0.6667, 0.6667, 0.2355], ["C", 0.8333, 0.0, 0.2355], ["C", 0.6667, 0.1667, 0.2355], ["C", 0.8333, 0.5, 0.2355], ["C", 0.0, 0.8333, 0.2355], ["C", 0.0, 0.3333, 0.2355], ["H", 0.1667, 0.6667, 0.259], ["H", 0.3333, 0.0, 0.259], ["H", 0.1667, 0.1667, 0.259], ["H", 0.3333, 0.5, 0.259], ["H", 0.5, 0.8333, 0.259], ["H", 0.5, 0.3333, 0.259], ["H", 0.6667, 0.6667, 0.259], ["H", 0.8333, 0.0, 0.259], ["H", 0.6667, 0.1667, 0.259], ["H", 0.8333, 0.5, 0.259], ["H", 0.0, 0.8333, 0.259], ["H", 0.0, 0.3333, 0.259], ["Al", 0.595, 0.4678, 0.7508], ["O", 0.8431, 0.673, 0.64], ["O", 0.8741, 0.0122, 0.8438], ["La", 0.0262, 0.4524, 0.8106], ["O", 0.0732, 0.6442, 0.8981], ["O", 0.2081, 0.1852, 0.8364], ["La", 0.079, 0.263, 0.864], ["La", 0.2291, 0.5288, 0.675], ["O", 0.9526, 0.8129, 0.7298], ["Al", 0.1718, 0.1774, 0.6601], ["O", 0.6645, 0.3433, 0.9611], ["O", 0.2533, 0.0256, 0.908], ["O", 0.4895, 0.5152, 0.9646], ["O", 0.5547, 0.2219, 0.8584], ["O", 0.4819, 0.3133, 0.7288], ["O", 0.8111, 0.5036, 0.6859], ["O", 0.692, 0.9403, 0.6882], ["O", 0.0154, 0.1583, 0.909], ["O", 0.9488, 0.3906, 0.8619], ["O", 0.4289, 0.7554, 0.7803], ["La", 0.4504, 0.5908, 0.8118], ["O", 0.8401, 0.1577, 0.6379], ["O", 0.6589, 0.3234, 0.6386], ["O", 0.3368, 0.6707, 0.9646], ["O", 0.1325, 0.0908, 0.7538], ["Al", 0.4687, 0.1391, 0.726], ["La", 0.7702, 0.241, 0.6742], ["La", 0.2935, 0.0293, 0.8548], ["O", 0.2432, 0.5173, 0.8378], ["La", 0.522, 0.1336, 0.9259], ["O", 0.2864, 0.9825, 0.7271], ["La", 0.2523, 0.2471, 0.929], ["O", 0.492, 0.9882, 0.9637], ["O", 0.1618, 0.3196, 0.6387], ["Al", 0.9386, 0.545, 0.8715], ["O", 0.5717, 0.7664, 0.8485], ["Al", 0.5894, 0.3885, 0.8716], ["O", 0.7671, 0.4952, 0.8865], ["Al", 0.9914, 0.7311, 0.8045], ["O", 0.5401, 0.6899, 0.9139], ["O", 0.3221, 0.5614, 0.7236], ["Al", 0.1171, 0.9787, 0.7251], ["O", 0.3547, 0.6876, 0.6375], ["Al", 0.4869, 0.6728, 0.95], ["O", 0.5129, 0.9874, 0.6396], ["La", 0.6424, 0.0382, 0.8502], ["La", 0.9486, 0.5618, 0.7293], ["O", 0.8533, 0.6835, 0.9651], ["O", 0.8393, 0.1723, 0.9621], ["O", 0.5219, 0.1515, 0.6897], ["O", 0.0155, 0.0232, 0.6382], ["Al", 0.8157, 0.7928, 0.755], ["La", 0.6828, 0.5547, 0.9304], ["La", 0.598, 0.3085, 0.8063], ["La", 0.7784, 0.7604, 0.8564], ["O", 0.404, 0.8988, 0.8674], ["O", 0.7861, 0.254, 0.8046], ["Al", 0.9628, 0.6193, 0.6594], ["La", 0.0334, 0.0595, 0.801], ["O", 0.0124, 0.5334, 0.9647], ["O", 0.3464, 0.16, 0.9643], ["O", 0.1059, 0.0236, 0.6884], ["O", 0.0588, 0.2906, 0.7809], ["O", 0.6618, 0.8249, 0.6376], ["O", 0.4894, 0.3497, 0.9046], ["O", 0.6488, 0.8141, 0.9659], ["La", 0.8074, 0.169, 0.758], ["O", 0.9939, 0.4913, 0.6398], ["O", 0.0117, 0.994, 0.962], ["O", 0.9224, 0.3303, 0.7187], ["O", 0.3186, 0.1644, 0.6412], ["O", 0.8572, 0.7694, 0.7919], ["O", 0.1233, 0.794, 0.6377], ["La", 0.5323, 0.381, 0.6733], ["O", 0.4491, 0.0586, 0.8118], ["La", 0.2497, 0.3381, 0.7417], ["O", 0.6564, 0.6468, 0.7384], ["La", 0.3451, 0.6706, 0.8821], ["O", 0.8666, 0.7969, 0.9049], ["O", 0.7387, 0.4462, 0.7623], ["La", 0.0071, 0.3828, 0.9298], ["O", 0.6887, 0.0823, 0.9002], ["O", 0.4657, 0.4265, 0.7787], ["O", 0.1602, 0.3415, 0.9641], ["Al", 0.5486, 0.8635, 0.6602], ["La", 0.8531, 0.8667, 0.6732], ["O", 0.4122, 0.7979, 0.6878], ["La", 0.3213, 0.8933, 0.7789], ["O", 0.5898, 0.4944, 0.8417], ["La", 0.0679, 0.8233, 0.9304], ["O", 0.5529, 0.0758, 0.7498], ["O", 0.4951, 0.5064, 0.6392], ["O", 0.0983, 0.6781, 0.6882], ["O", 0.1361, 0.9037, 0.8125], ["O", 0.9413, 0.6312, 0.8375], ["La", 0.2962, 0.928, 0.6722], ["O", 0.2611, 0.312, 0.6889], ["La", 0.8019, 0.9777, 0.9273], ["La", 0.524, 0.7889, 0.7319], ["O", 0.0647, 0.6553, 0.7804], ["O", 0.2158, 0.4369, 0.9028], ["O", 0.7841, 0.9385, 0.7561]]}, "definitions": "The barrier for holes is the channel's valence edge less the insulator's, and that for electrons is the insulator's conduction edge less the channel's. By our own rule, the glass's valence edge passes over one filled level for every 20 anions, which in oxides usually puts it 0.2 to 0.7 eV under the highest, and with nitrogen can put it further. Its conduction edge passes over up to as many empty levels that are spread over fewer than ten atoms.", "run_times": ["r²SCAN and HSE06 on the channel's crystal (8 atoms): 8 s on 16 vCPUs (Intel Xeon).", "melt, quench and vibrations of the glass with PET-MAD, 6 runs (100 atoms): 1,392 to 1,941 s each on 4 vCPUs (AMD EPYC).", "r²SCAN relaxation of the glass in the DFT code, 6 runs (100 atoms): 110 to 1,092 s each on 16 vCPUs (AMD EPYC, Intel Xeon).", "levels of the glass in the DFT code, once with HSE06 and twice with dielectric-dependent PBE0, 6 runs (100 atoms): 223 to 820 s each on 16 vCPUs (AMD EPYC, Intel Xeon).", "melt and quench of the insulator on the channel with PET-MAD, 10 runs (270 atoms): 967 to 1,431 s each on 16 vCPUs (AMD EPYC).", "r²SCAN relaxation of the stack in the DFT code, 10 runs (366 atoms): 293 to 808 s each on 16 vCPUs (AMD EPYC, Intel Xeon)."]}